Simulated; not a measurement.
{"formula": "C2H14Mn2N2O10P2", "space_group": "P1", "property": "orbital make-up of the electronic states", "method": {"name": "r²SCAN+U+rVV10 (U = 1.7 eV on Mn), with Löwdin's projections of the states", "program": "our DFT code", "known_error": "In our tests on eleven compounds of Cr to Ni, VASP's U, which acts on other orbitals than our DFT code's, gave the d states 1 to 9 points more of the valence edge, in one made the lowest empty state another band's, and moved the d states' centre up by up to 0.4 eV and the anion's p down by up to 0.6 in the five where those were compared, while another choice of orbitals often changes a share by 10 to 60% of itself."}, "notes": ["Our DFT code projects the states on free atoms' orbitals, made orthogonal by Löwdin's method, and our own script averages over energy, so counts and shares are approximate.", "A shell's centre is the mean energy of the middle 80% of its filled states, over all its element's atoms, and its marks are the means around their 10% and 90% points. Its count includes its share of the bonds, so a formally empty shell has one too.", "What a shell has below the lowest energy that is counted, as in the 2s bands of N, O and F, is left out, so its count can be short.", "Energies are from the valence-band top, and states are counted down to −12 eV. A shell may have gaps between its marks, so its centre is a mean and needn't be a level. Weight in a distant band can pull a mark far out, and the centre too.", "The U lowers the filled states of the shell that it acts on and raises the empty ones, so these figures depend on its size.", "The shares of the highest filled and the lowest empty state are means over any states that are degenerate with them. Those within 0.3 eV can differ, since a flatter band nearby can outweigh that state.", "The remaining notes are on the crystal's structure and ground state.", "In our tests on oxides of divalent Mn or Ni, the gap in r²SCAN with a U was mostly too narrow, by up to 1.8 eV.", "r²SCAN+U+rVV10 can choose the wrong magnetic order, or give one to a crystal that really has none."], "caution": "Some of these results are doubtful; see the notes after them.", "values": {"filled_shells": {"N 2p": {"electrons_per_atom": 3.8, "centre_eV": -8.16, "lower_mark_eV": -9.8, "upper_mark_eV": -4.4}, "H 1s": {"electrons_per_atom": 0.5, "centre_eV": -7.55, "lower_mark_eV": -9.7, "upper_mark_eV": -4.5}, "Mn 3d": {"electrons_per_atom": 5.2, "centre_eV": -2.03, "lower_mark_eV": -4.8, "upper_mark_eV": -0.2}, "C 2p": {"electrons_per_atom": 2.8, "centre_eV": -6.54, "lower_mark_eV": -9.6, "upper_mark_eV": -4.3}, "P 3p": {"electrons_per_atom": 1.1, "centre_eV": -6.03, "lower_mark_eV": -7.2, "upper_mark_eV": -3.6}, "O 2p": {"electrons_per_atom": 5.1, "centre_eV": -4.14, "lower_mark_eV": -7.8, "upper_mark_eV": -1.7}}, "shares_within_0.3_eV_of_the_valence_band_top_percent": {"Mn 3d": 56, "O 2p": 39, "the rest": 4}, "shares_within_0.3_eV_of_the_conduction_band_bottom_percent": {"H 1s": 27, "C 2p": 4, "O 2p": 3, "N 2p": 1, "the rest": 64}, "shares_of_the_highest_filled_state_percent": {"Mn 3d": 57, "O 2p": 38, "the rest": 4}, "shares_of_the_lowest_empty_state_percent": {"H 1s": 26, "C 2p": 4, "O 2p": 2, "N 2p": 1, "the rest": 66}}, "structure": {"cell": {"a": 4.886, "b": 5.759, "c": 9.879, "alpha": 77.82, "beta": 87.87, "gamma": 85.13}, "sites": [["N", "1a", 0, 0, 0], ["N", "1a", 0.4366, 0.487, 0.9043], ["H", "1a", 0.06, 0.4513, 0.281], ["H", "1a", 0.1515, 0.0295, 0.0651], ["H", "1a", 0.2885, 0.4648, 0.8372], ["H", "1a", 0.4391, 0.0925, 0.6361], ["H", "1a", 0.4407, 0.3413, 0.9892], ["H", "1a", 0.453, 0.6863, 0.0588], ["H", "1a", 0.4763, 0.8533, 0.8857], ["H", "1a", 0.5528, 0.8353, 0.6187], ["H", "1a", 0.6279, 0.4757, 0.8531], ["H", "1a", 0.8102, 1.0078, 0.0505], ["H", "1a", 0.9563, 0.7199, 0.2761], ["H", "1a", 0.9631, 0.6326, 0.0238], ["H", "1a", 0.9907, 0.1434, 0.9136], ["H", "1a", 0.9896, 0.7927, 0.8489], ["Mn", "1a", 0.0677, 0.9798, 0.4753], ["Mn", "1a", 0.5675, 0.4937, 0.4297], ["C", "1a", 0.0657, 0.7725, 0.9536], ["C", "1a", 0.3742, 0.7113, 0.9543], ["P", "1a", 0.5118, 0.0617, 0.2702], ["P", "1a", 0.9946, 0.4323, 0.634], ["O", "1a", 0.3051, 0.4273, 0.6077], ["O", "1a", 0.3602, 0.2651, 0.3323], ["O", "1a", 0.3764, 0.8314, 0.3441], ["O", "1a", 0.3859, 0.9317, 0.6387], ["O", "1a", 0.4677, 0.1018, 0.1133], ["O", "1a", 0.8192, 0.0399, 0.2979], ["O", "1a", 0.8501, 0.6786, 0.566], ["O", "1a", 0.866, 0.2495, 0.5646], ["O", "1a", 0.8974, 0.5665, 0.2661], ["O", "1a", 0.9373, 0.3821, 0.7911]], "relaxed_in": "r²SCAN+U+rVV10 (U = 1.7 eV on Mn)", "starting_structure": "a measured one from the Crystallography Open Database"}, "ground_state": {"method": "r²SCAN+U+rVV10", "program": "our DFT code", "energy_above_hull_meV_per_atom": 42, "magnetic_order": "ferrimagnetic"}, "notes_on_the_results": {"notes": ["The rest of the states lies in shells that aren't named, such as most elements' outer s, or in no orbital, as between the atoms. At the conduction-band bottom it is so large that the named shells are a poor description. Most metals' empty p shells aren't projected on, so their neighbours' counts and shares take in part of that weight.", "The remaining notes are on the crystal's structure and ground state.", "Its opposed Mn moments are equal, as in an antiferromagnet, and it counts as ferrimagnetic only because no symmetry relates their sites."]}, "run_times": {"this_property": ["Our DFT code, r²SCAN+U+rVV10 single point with density of states (32 atoms, 75 k-points, 720-point k-mesh for the density of states, spin-polarised): 5.4 min on 16 vCPUs (AMD EPYC)."]}}